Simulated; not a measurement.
{"formula": "AgZn3InS5", "space_group": "P1", "property": "orbital make-up of the electronic states", "method": {"name": "r²SCAN, with Löwdin's projections of the states", "program": "our DFT code", "known_error": "In our tests on 61 crystals, our DFT code and VASP agreed within 0.05 eV on a centre and 1 point on a share nine times in ten, but another choice of orbitals often changes a share by 10 to 60% of itself, and typically moves a centre by 0.1 eV, or by 0.3 for an early metal's d and 0.7 for a metal's p."}, "notes": ["Our DFT code projects the states on free atoms' orbitals, made orthogonal by Löwdin's method, and our own script averages over energy, so counts and shares are approximate.", "A shell's centre is the mean energy of the middle 80% of its filled states, over all its element's atoms, and its marks are the means around their 10% and 90% points. Its count includes its share of the bonds, so a formally empty shell has one too.", "In our tests against measurement (in arXiv:1505.05245 and arXiv:2007.11150), r²SCAN put the d states of Zn and Cd 1.6 to 3.2 eV too high.", "Energies are from the valence-band top, and states are counted down to −12 eV, or −17 for Zn 3d, In 5s, In 5p and S 3p. A shell may have gaps between its marks, so its centre is a mean and needn't be a level. Weight in a distant band can pull a mark far out, and the centre too.", "The shares of the highest filled and the lowest empty state are means over any states that are degenerate with them. Those within 0.3 eV can differ, since a flatter band nearby can outweigh that state.", "These states are calculated without spin–orbit coupling, which would split In 5p.", "The remaining notes are on the crystal's structure and ground state.", "r²SCAN puts Cu's and Ag's filled d levels too high, so such a compound's gap is typically 0.6 to 1.1 eV too narrow, and can close."], "caution": "Some of these results are doubtful; see the notes after them.", "structure": {"cell": {"a": 6.433, "b": 6.788, "c": 10.397, "alpha": 70.85, "beta": 89.94, "gamma": 89.91}, "sites": [["Ag", "1a", 0, 0, 0], ["Ag", "1a", 0.4979, 0.5232, 0.604], ["Zn", "1a", 0.0014, 0.1951, 0.5918], ["Zn", "1a", 0.4952, 0.9399, 0.7925], ["Zn", "1a", 0.4967, 0.3375, 0.0076], ["Zn", "1a", 0.4956, 0.1285, 0.4065], ["Zn", "1a", 0.989, 0.3926, 0.2109], ["Zn", "1a", 0.9944, 0.8018, 0.4052], ["In", "1a", 0.4965, 0.7381, 0.1984], ["In", "1a", 0.9965, 0.6038, 0.8027], ["S", "1a", 0.3585, 0.816, 0.3966], ["S", "1a", 0.3603, 0.1774, 0.5981], ["S", "1a", 0.3605, 0.3876, 0.2069], ["S", "1a", 0.3804, 0.6025, 0.8178], ["S", "1a", 0.3933, 0.0186, 0.9888], ["S", "1a", 0.8581, 0.9506, 0.7847], ["S", "1a", 0.8593, 0.3463, 0.014], ["S", "1a", 0.8622, 0.1274, 0.4001], ["S", "1a", 0.8807, 0.7175, 0.2163], ["S", "1a", 0.8926, 0.5246, 0.5958]], "relaxed_in": "r²SCAN", "starting_structure": "a calculated one from the Materials Project"}, "values": {"filled_shells": {"Ag 4d": {"electrons_per_atom": 9.8, "centre_eV": -2.59, "lower_mark_eV": -3.9, "upper_mark_eV": -0.7}, "Zn 3d": {"electrons_per_atom": 10.0, "centre_eV": -6.4, "lower_mark_eV": -6.7, "upper_mark_eV": -5.5}, "In 5s": {"electrons_per_atom": 0.9, "centre_eV": -6.87, "lower_mark_eV": -13.3, "upper_mark_eV": -3.8}, "In 5p": {"electrons_per_atom": 1.5, "centre_eV": null, "lower_mark_eV": null, "upper_mark_eV": -1.8}, "S 3p": {"electrons_per_atom": 5.1, "centre_eV": -2.83, "lower_mark_eV": -5.7, "upper_mark_eV": -0.7}}, "shares_within_0.3_eV_of_the_valence_band_top_percent": {"S 3p": 72, "Ag 4d": 20, "Zn 3d": 4, "the rest": 3}, "shares_within_0.3_eV_of_the_conduction_band_bottom_percent": {"In 5s": 22, "S 3p": 15, "the rest": 62}, "shares_of_the_highest_filled_state_percent": {"S 3p": 75, "Ag 4d": 18, "Zn 3d": 4, "the rest": 2}, "shares_of_the_lowest_empty_state_percent": {"In 5s": 21, "S 3p": 8, "the rest": 71}}, "ground_state": {"method": "r²SCAN", "program": "our DFT code", "energy_above_hull_meV_per_atom": 14, "magnetic_order": "none"}, "notes_on_the_results": {"notes": ["Part of In 5p lies far down, among the s bands, which pull its lower mark down to −12.9 eV, and can pull its centre too, which comes out at −6.29 eV, so neither is given as a value.", "The rest of the states lies in shells that aren't named, such as most elements' outer s, or in no orbital, as between the atoms. At the conduction-band bottom it is so large that the named shells are a poor description. Most metals' empty p shells aren't projected on, so their neighbours' counts and shares take in part of that weight."]}, "run_times": {"this_property": ["Our DFT code, r²SCAN single point with density of states (20 atoms, 48 k-points, 486-point k-mesh for the density of states): 2.2 min on 16 vCPUs (AMD EPYC)."]}}